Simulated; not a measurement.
{"formula": "RbAuSiS3", "space_group": "C2/m", "property": "refractive index and optical absorption", "method": {"name": "r²SCAN+rVV10 by independent particles, moved to HSE06's gap, without excitons, local fields, phonons or spin–orbit coupling", "program": "dft", "known_error": "In our tests on 54 crystals with direct gaps over 1.2 eV, it missed the refractive index measured below the gap by 3% on average, while Abbe numbers were about a quarter too high, and absorption near the edge was often only half the measured."}, "notes": ["If p, d or f levels of Au form a band edge, spin–orbit coupling mixes them, which can brighten a weak or forbidden transition, though not one that parity forbids, and can shrink the spread between polarisations.", "The onsets share the error of HSE06's gap. In our tests on 150 semiconductors to which it gave 1 to 4 eV, HSE06 missed the measured gap by 0.3 eV on average, and was up to about 1 eV too narrow in ionic ones.", "Coordinates of k are in the reciprocal axes of the conventional cell.", "The remaining notes are on the crystal's structure and ground state.", "The gap in r²SCAN+rVV10 is typically 20 to 30% too narrow, by our tests."], "caution": "Some of these results are doubtful; see the notes after them.", "values": {"refractive_index_at_long_wavelengths": 2.13, "electronic_permittivity": 4.54, "refractive_index_at_589_nm": 2.22, "refractive_index_at_589_nm_by_polarisation": {"at 3° from a": 2.06, "along b": 2.24, "nearly perpendicular to the ab plane": 2.35}, "birefringence_at_long_wavelengths": 0.251, "birefringence_at_589_nm": 0.289, "abbe_number": 16, "onset_of_direct_absorption_at_1_per_μm_eV": 3.34, "onset_above_band_gap_eV": 0.65, "onset_of_direct_absorption_at_10_per_μm_eV": 4.33, "direct_absorption_at_589_nm_per_μm": 0, "efficiency_of_an_ideal_solar_cell_0.5_μm_thick_by_direct_absorption_percent": 2.2}, "structure": {"cell": {"a": 12.617, "b": 7.046, "c": 7.78, "beta": 111.34}, "sites": [["Rb", "4i", 0.1528, 0, 0.729], ["Au", "4g", 0, 0.2465, 0], ["Si", "4i", 0.4356, 0, 0.6163], ["S", "4i", 0.3823, 0, 0.317], ["S", "8j", 0.1195, 0.244, 0.3051]], "relaxed_in": "r²SCAN+rVV10", "starting_structure": "a calculated one from the Alexandria database"}, "ground_state": {"method": "r²SCAN+rVV10", "program": "dft", "energy_above_hull_meV_per_atom": 15, "magnetic_order": "none"}, "notes_on_the_results": {"notes": ["Every transition is moved up by 0.63 eV, which makes the least direct gap 3.04 eV, as in HSE06. The band gap in HSE06 is 2.69 eV, and without phonons nothing is absorbed between the two.", "The transition across r²SCAN+rVV10's least direct gap, at a point near k = (0.06, 0, −0.44), is weak: its Kane energy 2|p|²/m is 0.18 eV, as a mean over polarisations. The first transition at that point whose mean Kane energy is 1 eV or more lies 0.34 eV higher.", "Direct absorption that is under 1 per μm, but can still matter in a thick piece, begins at the least direct gap of 3.04 eV.", "Some polarisation reaches 1 per μm at 3.10 eV, and at 4.12 eV all of them do, a spread of 1.03 eV. The first polarisation lies along b and the last at 5° from a, 90° apart.", "Up to 10 eV, the mean ε₂, smoothed by 0.1 eV, has peaks of 6.3 at 6.8 eV and 5.9 at 8.6 eV.", "Sunlight (AM1.5G) offers 4.1 mA/cm² above the band gap of 2.69 eV, of which a film 500 nm thick on a mirror, with no reflection at its front, absorbs 1.0 by direct transitions. With only the radiative loss of a perfect absorber with that gap, a film's efficiency would be 2.2%. With so indirect a gap a real film also absorbs with a phonon's help, as silicon does, and could be far more efficient.", "Spin–orbit coupling, which is left out, narrows the least direct gap by 0.09 eV, and may move the onsets by as much."]}, "run_times": {"this_property": ["HSE06 single point with band energies (12 atoms, 30 k-points, bands at 4 k-points): 23 s on 16 vCPUs (Intel Xeon).", "r²SCAN+rVV10 single point with independent-particle optics (12 atoms, 48 k-points, 108 bands, k·p interpolation between the k-points): 1.8 min on 4 vCPUs (Intel Xeon).", "r²SCAN+rVV10 single point with independent-particle optics (12 atoms, 48 k-points, 1 k-point for the optics, 22 empty bands): 31 s on 4 vCPUs (Intel Xeon).", "Together these used 15 vCPU-minutes."]}}